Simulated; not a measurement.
{"formula": "Ba2Zn17", "space_group": "R-3m", "property": "relaxed structure and formation energy", "method": {"name": "r²SCAN", "program": "dft", "known_error": "On alloys and other crystals with few anions or none in our tests, it missed measured formation enthalpies by 0.05 eV per atom and volumes by 1.5% on average. Its competing phases and elements may have used any of our builds. Put on one zero, their energies agreed within 0.13 meV per atom in nine of ten, but about one magnetic run in fifty ended in another state."}, "notes": ["A learned potential took the relaxation's first steps, and DFT finished it. No distortion of lower symmetry was looked for, except any that an order of spins or orbitals brings, so the crystal may be unstable against one.", "The hull is built from a list of measured and predicted phases of these elements, in the same method. Most of those were relaxed by a learned potential and then loosely by DFT, which in a few left the potential's cell as it was.", "The states at the Fermi level are averaged over about 0.1 eV.", "A label such as Zn1 counts that element's sites, in the structure's order.", "The formation energy is relative to bcc Ba and hcp Zn.", "Our list of phases has no other structure of this formula, so none was compared."], "structure": {"cell": {"a": 9.239, "c": 13.473}, "sites": [["Ba", "6c", 0, 0, 0.3417], ["Zn", "6c", 0, 0, 0.0971], ["Zn", "9d", 0.5, 0, 0.5], ["Zn", "18f", 0.2808, 0, 0], ["Zn", "18h", 0.1643, 0.8357, 0.1742]], "relaxed_in": "r²SCAN", "before_relaxation": {"source": "a calculated one from the Alexandria database", "space_group": "R-3m", "cell": {"a": 9.382, "c": 13.622}, "sites": [["Ba", "6c", 0, 0, 0.3414], ["Zn", "6c", 0, 0, 0.0976], ["Zn", "9d", 0.5, 0, 0.5], ["Zn", "18f", 0.2839, 0, 0], ["Zn", "18h", 0.1653, 0.8347, 0.1764]]}}, "values": {"formation_energy_eV_per_atom": -0.157, "energy_above_hull_meV_per_atom": 75, "cohesive_energy_eV_per_atom": 1.69, "band_gap_eV": 0.0, "states_at_fermi_level_per_eV_per_atom": 0.34, "unenhanced_sommerfeld_coefficient_mJ_per_K2_per_mol_of_atoms": 0.81, "density_g_per_cm3": 6.93, "volume_Å3_per_atom": 17.47, "magnetic_order": "none", "dimensions_of_bonding": 3, "is_polar": false, "nearest_neighbours_Å": {"Zn–Zn": 2.59, "Ba–Zn": 3.3}, "neighbours": {"Ba": "19 Zn at 3.30 to 3.56 Å", "Zn1": "13 Zn (1 at 2.62, 6 at 2.83 and 6 at 2.91 Å) and 1 Ba at 3.30 Å", "Zn2": "10 Zn (4 at 2.63, 4 at 2.65 and 2 at 2.83 Å) and 2 Ba at 3.56 Å [icosahedron]", "Zn3": "10 Zn at 2.59 to 2.95 Å and 2 Ba at 3.35 Å [distorted icosahedron]", "Zn4": "9 Zn at 2.65 to 2.95 Å and 3 Ba (1 at 3.38, 1 at 3.46 and 1 at 3.51 Å) [distorted icosahedron]"}, "lowest_mixture_of_other_formulas": [{"formula": "BaZn13", "space_group": "Fm-3c", "share_of_atoms": 0.645, "formation_energy_eV_per_atom": -0.216, "structure_is_from": "the Materials Project"}, {"formula": "BaZn5", "space_group": "Cmcm", "share_of_atoms": 0.355, "formation_energy_eV_per_atom": -0.26, "structure_is_from": "the Materials Project"}], "energy_above_that_mixture_meV_per_atom": 75}, "notes_on_the_results": {"notes": ["The relaxed crystal is itself among the listed phases, one built by analogy with a form of Ba₂Mg₁₇.", "No lower state came from starting with parallel spins."]}, "run_times": {"relaxation_and_ground_state": ["The learned potential PET-MAD, first guess at the structure, which DFT may not use (19 atoms): 8 s on 4 vCPUs (Intel Xeon).", "r²SCAN single point, 2 runs (19 atoms): 13 s (108 k-points, light settings) and 22 s (32 k-points, spin-polarised) on 4 vCPUs (Intel Xeon).", "r²SCAN single point, 3 runs (19 atoms): from 14 s to 18 s (both of those: 108 k-points, spin-polarised, light settings) on 16 vCPUs (Intel Xeon), summing to 48 s.", "r²SCAN relaxation, 2 runs (19 atoms, 4 steps): 8 s (112 k-points) and 31 s (7×7×7 k-mesh) on 16 vCPUs.", "r²SCAN single point with band energies (19 atoms, 175 k-points, bands at 92 k-points): 29 s on 16 vCPUs (Intel Xeon).", "Together these used 34 vCPU-minutes."]}}